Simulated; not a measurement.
{"formula": "Zn2SnO4", "space_group": "Cmmm", "property": "point defect", "of": {"defect": "O vacancy", "site": ["O", "4j", 0, 0.2759, 0.5]}, "method": {"name": "HSE06 supercell at one k-point, with the atoms held where r²SCAN left them after a search in PBEsol, and corrected for its size", "program": "VASP 6.6.1, with our DFT code for the band gap and the permittivities, and pydefect 0.10.1 for the correction", "known_error": "Seven anion vacancies' levels were 0.5 eV from measured ones on average."}, "notes": ["VASP then ran HSE06 on three of the defect's structures and on the perfect cell, with the atoms held. Those are the states that were stable in r²SCAN or might become so, and the hybrid hasn't tested any other charge. The valence-band top is the perfect cell's highest level, moved by r²SCAN's step from its k-point to the true top, and the gap of 2.5 eV is HSE06's by our DFT code. These values leave out spin–orbit coupling, which hardly changes the ground state's gap.", "The remaining notes are on the crystal's structure and ground state.", "The gap of an oxide of Zn, Cd, In or tetravalent Sn in r²SCAN is often half the real one."], "caution": "Some of these results are doubtful; see the notes after them.", "structure": {"cell": {"a": 5.701, "b": 8.912, "c": 3.222}, "sites": [["Zn", "4i", 0, 0.163, 0], ["Sn", "2c", 0.5, 0, 0.5], ["O", "4g", 0.2533, 0, 0], ["O", "4j", 0, 0.2759, 0.5]], "relaxed_in": "r²SCAN", "starting_structure": "a guess, made by putting other elements into another crystal's structure, and relaxing or resizing it with learned potentials"}, "values": {"host_band_gap_eV": 2.48, "stable_charges": [2, 0], "further_charges_may_be_stable": true, "transition_levels": [{"charges": "+2/0", "above_valence_band_eV": 1.87, "below_conduction_band_eV": 0.61}]}, "ground_state": {"method": "r²SCAN", "program": "our DFT code", "energy_above_hull_meV_per_atom": 51, "magnetic_order": "none"}, "notes_on_the_results": {"notes": ["Charges from +2 to 0 were calculated, in a supercell of 63 atoms whose images lie 9.5 Å apart. There, at one mean-value k-point, away from Γ, VASP relaxed eight defect structures with PBEsol, and then, with r²SCAN, the best at each charge that the defect held. A relaxation stops, often at its first step in the second functional, once it is predicted to gain under 4 meV more in the first or 8 meV in the second, and that gain is counted. One that runs out of steps may have up to 50 meV left. The size correction (after Kumagai and Oba) uses a static permittivity of 9 to 41 by axis. Of two sites it is on the one that is lowest at a charge of +2, by 0.35 eV in PBEsol. Its other charges were started only there, and on another site its levels may differ.", "As the Fermi level rises through the gap, the defect's charge goes from +2 to 0. (+2/0) lies 1.87 eV above the valence-band top and 0.61 eV below the conduction-band bottom. It takes more than one electron at once (negative U), and there the charge +1 lies 0.16 eV higher. No negative state was found to be stable in the gap.", "Counting from the valence-band top, the study from r²SCAN's energies, in the same gap, has (+2/0) at 1.86 eV.", "At a charge of +2, its 2 nearest Zn (at first 1.90 Å away) move about 0.25 Å outwards, and its nearest Sn (at first 2.00 Å away) moves about 0.25 Å outwards. At a charge of 0, its 2 nearest Zn (at first 1.90 Å away) move about 0.15 Å inwards, and its nearest Sn (at first 2.00 Å away) moves about 0.2 Å inwards.", "No run was made at a negative charge, since the search stops where PBEsol shows no level of the defect's own for more electrons, so such a state isn't ruled out. Not every starting structure settled in the search for a distortion that traps an electron at a charge of +2, so a lower state at a charge of +1 may have been missed.", "HSE06 often makes so wide a gap too narrow, by a few tenths of an eV or, in the widest, by over 2 eV, so levels may lie further from one edge or both than is given, and one just inside the true gap may be missed.", "The remaining notes are on the crystal's structure and ground state.", "Another structure of this formula, one from the Materials Project in space group Imma, lies 32 meV per atom below the crystal."]}, "run_times": {"this_property": ["Our DFT code, r²SCAN single point (7 atoms, 120 k-points): 4 s on 4 vCPUs (AMD EPYC).", "Our DFT code, HSE06 single point with band energies (7 atoms, 225 k-points, bands at 3 k-points): 39 s on 16 vCPUs (AMD EPYC).", "Our DFT code, r²SCAN single point with band energies (7 atoms, 250 k-points, bands at 4 k-points): 6 s on 4 vCPUs (AMD EPYC).", "Our DFT code, r²SCAN DFPT Γ-point phonons, permittivity and Born charges with their ground state (7 atoms, 288 k-points, further k-points of its own for the field's response): 37 s on 16 vCPUs (AMD EPYC).", "pydefect, finite-size charge corrections, 10 runs: 2 to 4 s each on 4 vCPUs, summing to 26 s.", "Its runs, timed or not, include those on the perfect crystal, and the semilocal search for the defect's structures."]}}